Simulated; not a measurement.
{"material": "ZnS₀.₀₆₂₅Se₀.₉₃₇₅/AlAs on GaAs(110)", "family": "junctions between semiconductors of different families", "design": {"substrate": "GaAs", "face": "110", "first": "ZnS0.0625Se0.9375", "second": "AlAs"}, "junction": "ZnS₀.₀₆₂₅Se₀.₉₃₇₅/AlAs on GaAs(110)", "substrate": "GaAs", "face": "110", "method": "VASP. Each layer is strained to the substrate's lattice and relaxed in r²SCAN+rVV10. Its band edges are HSE06's, plus the shift that spin–orbit coupling gives the valence edge in r²SCAN. A superlattice of the two, relaxed in r²SCAN, lines them up. An alloy's conduction edge is the centre of its lowest unfolded valley. Its valence edge comes from the centre of its cell's three top levels, split again by the standard three-band formula, with its parents' calculated splitting under this strain and the cell's own strength of spin–orbit coupling.", "check_against_measurements": {"summary": "Against 14 measured junctions between families, the barrier for holes missed by 0.38 eV on average and by up to 0.75. Ten have germanium or its tin alloy as one side, six of them from one laboratory, and all ten steps came out too large in size. Only two join a III–V to a II–VI, and both came out about 0.2 eV too small. The other two, with silicon and copper chloride, came out 0.6 eV too small, and silicon-rich layers were left out of these rules after that was seen. Ten were measured on (001), where the offset depends on the interface's make-up, and all were calculated on (110). Barriers for electrons missed by 0.34 on average, their changes were no better than predicting none, and the gaps weren't scored.", "properties": {"barrier for holes": {"bar": "missed, with values 0.38 eV off on average against a bar of 0.34, though its error in a change is 0.17 where predicting no change has 0.49", "least_change_taken_as_resolved": "0.65 eV"}}, "failed": {"barrier for electrons": "an error in a change of 0.34 eV, against a bar of 0.17 and 0.33 for predicting no change"}}, "limits": "The atoms are at rest and the interfaces abrupt. Each layer is taken as coherent and uniform, whether or not it could be grown so. This method's gaps are mostly too small, by up to about 0.3 eV in cubic III–V compounds, 0.5 in cubic II–VI ones and 0.9 in ZnO, so it can close a narrow gap that is really open. Real interfaces between families mix and dope each other, which is left out. Against the centre of the top levels in cells of 256 atoms, in r²SCAN without spin–orbit coupling, an alloy's valence edge was mostly within 0.04 eV, but up to 0.12 too low in alloys of very unlike anions, whose highest, partly localised level lay up to 0.18 above it. The small cell also mixes the valleys, so the conduction edge can lie 0.3 eV above the cell's lowest level, and is then uncertain by about 0.1.", "definition": "A barrier is the step in energy that a carrier meets in passing from the first layer into the second, as the mean of the superlattice's two interfaces. For electrons it is the second layer's conduction edge less the first's, and for holes the first layer's valence edge less the second's.", "barriers_eV": {"HSE06": {"electrons": 0.182, "holes": -0.553}, "HSE06 with spin–orbit coupling": {"electrons": 0.182, "holes": -0.539}}, "alignment_as_calculated": "of type II, with electrons in the first layer and holes in the second, whose edges lie 1.79 eV apart, though its smaller barrier is near enough to zero for the method's error to change the type", "first_layer": {"material": "ZnS0.0625Se0.9375", "cell": "one special quasirandom structure of 32 atoms", "unstrained_a_by_Vegards_law_A": 5.63, "mean_strain_in_plane_percent": 0.37, "strain_along_growth_axis_percent": -0.26, "mean_tensile_stress_in_plane_GPa": 0.5, "mean_bond_lengths_A": {"Zn–S": 2.359, "Zn–Se": 2.448}, "band_gap_eV": {"HSE06": 2.434, "HSE06 with spin–orbit coupling": 2.326}, "HSE06_valleys_above_conduction_edge_eV": {"Γ": [0.0], "L": [1.21, 1.21, 1.26, 1.26], "X": [1.38, 1.38, 1.39], "Δ": [1.51, 1.51, 1.52]}, "splitting_of_top_two_valence_bands_from_its_parents_under_this_strain_eV": 0.026, "small_cells_own_highest_level_above_the_valence_edge_eV": 0.0, "structure_before_relaxing": {"cell_A": [[7.992, 0.0, 0.0], [0.0, 11.302, 0.0], [0.0, 0.0, 7.944]], "symbols": ["Zn", "S", "Zn", "Se", "Zn", "Se", "Zn", "Se", "Zn", "Se", "Zn", "Se", "Zn", "Se", "Zn", "Se", "Zn", "Se", "Zn", "Se", "Zn", "Se", "Zn", "Se", "Zn", "Se", "Zn", "Se", "Zn", "Se", "Zn", "Se"], "positions_A": [[0.0, 0.0, 0.993], [0.0, 1.413, 2.979], [1.998, 2.826, 2.979], [1.998, 4.238, 0.993], [0.0, 0.0, 4.965], [0.0, 1.413, 6.951], [1.998, 2.826, 6.951], [1.998, 4.238, 4.965], [0.0, 5.651, 0.993], [0.0, 7.064, 2.979], [1.998, 8.476, 2.979], [1.998, 9.889, 0.993], [0.0, 5.651, 4.965], [0.0, 7.064, 6.951], [1.998, 8.476, 6.951], [1.998, 9.889, 4.965], [3.996, 0.0, 0.993], [3.996, 1.413, 2.979], [5.994, 2.826, 2.979], [5.994, 4.238, 0.993], [3.996, 0.0, 4.965], [3.996, 1.413, 6.951], [5.994, 2.826, 6.951], [5.994, 4.238, 4.965], [3.996, 5.651, 0.993], [3.996, 7.064, 2.979], [5.994, 8.476, 2.979], [5.994, 9.889, 0.993], [3.996, 5.651, 4.965], [3.996, 7.064, 6.951], [5.994, 8.476, 6.951], [5.994, 9.889, 4.965]]}, "structure_after_relaxing": {"cell_A": [[7.992, 0.0, 0.0], [0.0, 11.302, 0.0], [0.0, 0.0, 7.941]], "symbols": ["Zn", "S", "Zn", "Se", "Zn", "Se", "Zn", "Se", "Zn", "Se", "Zn", "Se", "Zn", "Se", "Zn", "Se", "Zn", "Se", "Zn", "Se", "Zn", "Se", "Zn", "Se", "Zn", "Se", "Zn", "Se", "Zn", "Se", "Zn", "Se"], "positions_A": [[0.0, 0.053, 1.056], [0.0, 1.416, 2.978], [1.936, 2.767, 2.978], [1.99, 4.223, 1.006], [-0.0, 0.053, 4.9], [-0.0, 1.41, 6.949], [1.993, 2.823, 6.949], [1.99, 4.223, 4.95], [-0.0, 5.644, 0.994], [0.0, 7.066, 2.978], [1.997, 8.477, 2.978], [1.984, 9.911, 1.001], [0.0, 5.644, 4.962], [-0.0, 7.064, 6.949], [1.988, 8.488, 6.949], [1.984, 9.911, 4.955], [3.996, -0.003, 0.995], [3.996, 1.42, 2.978], [6.055, 2.767, 2.978], [6.002, 4.223, 1.006], [3.996, -0.003, 4.961], [3.996, 1.417, 6.949], [5.998, 2.823, 6.949], [6.002, 4.223, 4.95], [3.996, 5.635, 0.999], [3.996, 7.067, 2.978], [5.994, 8.477, 2.978], [6.008, 9.911, 1.001], [3.996, 5.635, 4.957], [3.996, 7.069, 6.949], [6.004, 8.488, 6.949], [6.008, 9.911, 4.955]]}}, "second_layer": {"material": "AlAs", "cell": "four atoms", "unstrained_a_by_Vegards_law_A": 5.665, "mean_strain_in_plane_percent": -0.25, "strain_along_growth_axis_percent": 0.19, "mean_tensile_stress_in_plane_GPa": -0.4, "mean_bond_lengths_A": {"Al–As": 2.451}, "band_gap_eV": {"HSE06": 2.063, "HSE06 with spin–orbit coupling": 1.969}, "HSE06_valleys_above_conduction_edge_eV": {"X": [0.01, 0.01, -0.0], "Δ": [0.16, 0.16, 0.15], "L": [0.86, 0.86, 0.82, 0.82], "Γ": [0.85]}, "r2SCAN_splitting_of_top_two_valence_bands_eV": 0.02, "structure_before_relaxing": {"cell_A": [[3.996, 0.0, 0.0], [0.0, 5.651, 0.0], [0.0, 0.0, 4.012]], "symbols": ["Al", "As", "Al", "As"], "positions_A": [[0.0, 0.0, 1.003], [0.0, 1.413, 3.009], [1.998, 2.826, 3.009], [1.998, 4.238, 1.003]]}, "structure_after_relaxing": {"cell_A": [[3.996, 0.0, 0.0], [0.0, 5.651, 0.0], [0.0, 0.0, 4.013]], "symbols": ["Al", "As", "Al", "As"], "positions_A": [[-0.0, 0.001, 1.003], [0.0, 1.411, 3.01], [1.998, 2.827, 3.01], [1.998, 4.237, 1.003]]}}, "superlattice_before_relaxing": {"cell_A": [[7.992, 0.0, 0.0], [0.0, 11.302, 0.0], [0.0, 0.0, 31.936]], "symbols": ["Zn", "S", "Zn", "Se", "Zn", "Se", "Zn", "Se", "Zn", "Se", "Zn", "Se", "Zn", "Se", "Zn", "Se", "Zn", "Se", "Zn", "Se", "Zn", "Se", "Zn", "Se", "Zn", "Se", "Zn", "Se", "Zn", "Se", "Zn", "Se", "Zn", "S", "Zn", "Se", "Zn", "Se", "Zn", "Se", "Zn", "Se", "Zn", "Se", "Zn", "Se", "Zn", "Se", "Zn", "Se", "Zn", "Se", "Zn", "Se", "Zn", "Se", "Zn", "Se", "Zn", "Se", "Zn", "Se", "Zn", "Se", "Al", "As", "Al", "As", "Al", "As", "Al", "As", "Al", "As", "Al", "As", "Al", "As", "Al", "As", "Al", "As", "Al", "As", "Al", "As", "Al", "As", "Al", "As", "Al", "As", "Al", "As", "Al", "As", "Al", "As", "Al", "As", "Al", "As", "Al", "As", "Al", "As", "Al", "As", "Al", "As", "Al", "As", "Al", "As", "Al", "As", "Al", "As", "Al", "As", "Al", "As", "Al", "As", "Al", "As", "Al", "As"], "positions_A": [[-0.0, 0.053, 1.056], [-0.0, 1.416, 2.978], [1.936, 2.767, 2.978], [1.99, 4.223, 1.006], [-0.0, 0.053, 4.9], [-0.0, 1.41, 6.949], [1.993, 2.823, 6.949], [1.99, 4.223, 4.95], [-0.0, 5.644, 0.994], [-0.0, 7.066, 2.978], [1.997, 8.477, 2.978], [1.984, 9.911, 1.001], [-0.0, 5.644, 4.962], [-0.0, 7.064, 6.949], [1.988, 8.488, 6.949], [1.984, 9.911, 4.955], [3.996, 11.299, 0.995], [3.996, 1.42, 2.978], [6.055, 2.767, 2.978], [6.002, 4.223, 1.006], [3.996, 11.299, 4.961], [3.996, 1.417, 6.949], [5.998, 2.823, 6.949], [6.002, 4.223, 4.95], [3.996, 5.635, 0.999], [3.996, 7.067, 2.978], [5.994, 8.477, 2.978], [6.008, 9.911, 1.001], [3.996, 5.635, 4.957], [3.996, 7.069, 6.949], [6.004, 8.488, 6.949], [6.008, 9.911, 4.955], [-0.0, 0.053, 8.997], [-0.0, 1.416, 10.919], [1.936, 2.767, 10.919], [1.99, 4.223, 8.947], [-0.0, 0.053, 12.841], [-0.0, 1.41, 14.89], [1.993, 2.823, 14.89], [1.99, 4.223, 12.891], [-0.0, 5.644, 8.935], [-0.0, 7.066, 10.919], [1.997, 8.477, 10.919], [1.984, 9.911, 8.942], [-0.0, 5.644, 12.904], [-0.0, 7.064, 14.89], [1.988, 8.488, 14.89], [1.984, 9.911, 12.897], [3.996, 11.299, 8.936], [3.996, 1.42, 10.919], [6.055, 2.767, 10.919], [6.002, 4.223, 8.947], [3.996, 11.299, 12.902], [3.996, 1.417, 14.89], [5.998, 2.823, 14.89], [6.002, 4.223, 12.891], [3.996, 5.635, 8.94], [3.996, 7.067, 10.919], [5.994, 8.477, 10.919], [6.008, 9.911, 8.942], [3.996, 5.635, 12.899], [3.996, 7.069, 14.89], [6.004, 8.488, 14.89], [6.008, 9.911, 12.897], [0.0, 0.001, 16.886], [0.0, 1.411, 18.893], [1.998, 2.827, 18.893], [1.998, 4.237, 16.886], [0.0, 0.001, 20.899], [0.0, 1.411, 22.906], [1.998, 2.827, 22.906], [1.998, 4.237, 20.899], [0.0, 0.001, 24.913], [0.0, 1.411, 26.919], [1.998, 2.827, 26.919], [1.998, 4.237, 24.913], [0.0, 0.001, 28.926], [0.0, 1.411, 30.933], [1.998, 2.827, 30.933], [1.998, 4.237, 28.926], [0.0, 5.652, 16.886], [0.0, 7.062, 18.893], [1.998, 8.478, 18.893], [1.998, 9.888, 16.886], [0.0, 5.652, 20.899], [0.0, 7.062, 22.906], [1.998, 8.478, 22.906], [1.998, 9.888, 20.899], [0.0, 5.652, 24.913], [0.0, 7.062, 26.919], [1.998, 8.478, 26.919], [1.998, 9.888, 24.913], [0.0, 5.652, 28.926], [0.0, 7.062, 30.933], [1.998, 8.478, 30.933], [1.998, 9.888, 28.926], [3.996, 0.001, 16.886], [3.996, 1.411, 18.893], [5.994, 2.827, 18.893], [5.994, 4.237, 16.886], [3.996, 0.001, 20.899], [3.996, 1.411, 22.906], [5.994, 2.827, 22.906], [5.994, 4.237, 20.899], [3.996, 0.001, 24.913], [3.996, 1.411, 26.919], [5.994, 2.827, 26.919], [5.994, 4.237, 24.913], [3.996, 0.001, 28.926], [3.996, 1.411, 30.933], [5.994, 2.827, 30.933], [5.994, 4.237, 28.926], [3.996, 5.652, 16.886], [3.996, 7.062, 18.893], [5.994, 8.478, 18.893], [5.994, 9.888, 16.886], [3.996, 5.652, 20.899], [3.996, 7.062, 22.906], [5.994, 8.478, 22.906], [5.994, 9.888, 20.899], [3.996, 5.652, 24.913], [3.996, 7.062, 26.919], [5.994, 8.478, 26.919], [5.994, 9.888, 24.913], [3.996, 5.652, 28.926], [3.996, 7.062, 30.933], [5.994, 8.478, 30.933], [5.994, 9.888, 28.926]]}, "superlattice_after_relaxing": {"cell_A": [[7.992, 0.0, 0.0], [0.0, 11.302, 0.0], [0.0, 0.0, 31.936]], "symbols": ["Zn", "S", "Zn", "Se", "Zn", "Se", "Zn", "Se", "Zn", "Se", "Zn", "Se", "Zn", "Se", "Zn", "Se", "Zn", "Se", "Zn", "Se", "Zn", "Se", "Zn", "Se", "Zn", "Se", "Zn", "Se", "Zn", "Se", "Zn", "Se", "Zn", "S", "Zn", "Se", "Zn", "Se", "Zn", "Se", "Zn", "Se", "Zn", "Se", "Zn", "Se", "Zn", "Se", "Zn", "Se", "Zn", "Se", "Zn", "Se", "Zn", "Se", "Zn", "Se", "Zn", "Se", "Zn", "Se", "Zn", "Se", "Al", "As", "Al", "As", "Al", "As", "Al", "As", "Al", "As", "Al", "As", "Al", "As", "Al", "As", "Al", "As", "Al", "As", "Al", "As", "Al", "As", "Al", "As", "Al", "As", "Al", "As", "Al", "As", "Al", "As", "Al", "As", "Al", "As", "Al", "As", "Al", "As", "Al", "As", "Al", "As", "Al", "As", "Al", "As", "Al", "As", "Al", "As", "Al", "As", "Al", "As", "Al", "As", "Al", "As", "Al", "As"], "positions_A": [[-0.0, 0.068, 0.975], [-0.0, 1.333, 2.977], [1.935, 2.68, 2.962], [1.989, 4.172, 0.99], [-0.0, -0.028, 4.893], [-0.0, 1.33, 6.943], [1.992, 2.746, 6.935], [1.99, 4.143, 4.93], [-0.0, 5.656, 0.896], [-0.0, 6.98, 2.966], [1.998, 8.387, 2.961], [1.986, 9.86, 0.987], [-0.0, 5.566, 4.954], [-0.0, 6.984, 6.945], [1.988, 8.411, 6.935], [1.985, 9.829, 4.935], [3.996, 11.314, 0.898], [3.996, 1.335, 2.965], [6.057, 2.68, 2.962], [6.002, 4.172, 0.99], [3.996, 11.223, 4.95], [3.996, 1.337, 6.944], [6.0, 2.746, 6.935], [6.002, 4.143, 4.93], [3.996, 5.644, 0.912], [3.996, 6.979, 2.973], [5.993, 8.387, 2.961], [6.005, 9.86, 0.987], [3.996, 5.555, 4.951], [3.996, 6.988, 6.947], [6.004, 8.411, 6.935], [6.006, 9.829, 4.935], [0.0, -0.028, 8.992], [0.0, 1.333, 10.919], [1.932, 2.69, 10.918], [1.99, 4.143, 8.94], [0.0, -0.036, 12.839], [0.0, 1.361, 14.883], [1.993, 2.837, 14.986], [1.988, 4.13, 12.897], [0.0, 5.568, 8.938], [0.0, 6.985, 10.934], [1.999, 8.399, 10.92], [1.986, 9.829, 8.935], [0.0, 5.552, 12.917], [0.0, 7.014, 14.903], [1.992, 8.496, 14.974], [1.985, 9.826, 12.899], [3.996, 11.224, 8.939], [3.996, 1.341, 10.931], [6.06, 2.69, 10.918], [6.002, 4.143, 8.94], [3.996, 11.213, 12.914], [3.996, 1.366, 14.908], [5.999, 2.837, 14.986], [6.004, 4.13, 12.897], [3.996, 5.556, 8.942], [3.996, 6.982, 10.932], [5.993, 8.399, 10.92], [6.006, 9.829, 8.935], [3.996, 5.534, 12.905], [3.996, 7.015, 14.886], [6.0, 8.496, 14.974], [6.007, 9.826, 12.899], [0.0, 0.016, 16.932], [-0.0, 1.49, 18.888], [1.998, 2.908, 18.908], [1.999, 4.292, 16.901], [-0.0, 0.077, 20.9], [-0.0, 1.486, 22.907], [1.998, 2.901, 22.918], [1.998, 4.311, 20.916], [-0.0, 0.078, 24.914], [-0.0, 1.485, 26.922], [1.998, 2.902, 26.925], [1.998, 4.311, 24.921], [-0.0, 0.078, 28.932], [-0.0, 1.461, 30.944], [1.996, 2.843, 30.877], [1.999, 4.32, 28.93], [0.0, 5.67, 16.947], [0.0, 7.142, 18.898], [1.998, 8.559, 18.909], [1.999, 9.939, 16.9], [-0.0, 5.726, 20.904], [-0.0, 7.138, 22.906], [1.998, 8.553, 22.918], [1.998, 9.963, 20.916], [-0.0, 5.726, 24.908], [-0.0, 7.138, 26.908], [1.998, 8.553, 26.923], [1.998, 9.964, 24.92], [-0.0, 5.736, 28.914], [-0.0, 7.116, 30.922], [1.995, 8.5, 30.888], [1.999, 9.965, 28.931], [3.996, 0.018, 16.945], [3.996, 1.491, 18.897], [5.994, 2.908, 18.908], [5.993, 4.292, 16.901], [3.996, 0.076, 20.903], [3.996, 1.487, 22.906], [5.994, 2.901, 22.918], [5.994, 4.311, 20.916], [3.996, 0.076, 24.908], [3.996, 1.487, 26.909], [5.994, 2.902, 26.925], [5.994, 4.311, 24.921], [3.996, 0.082, 28.914], [3.996, 1.465, 30.917], [5.996, 2.843, 30.877], [5.993, 4.32, 28.93], [3.996, 5.676, 16.937], [3.996, 7.142, 18.895], [5.994, 8.559, 18.909], [5.993, 9.939, 16.9], [3.996, 5.727, 20.902], [3.996, 7.138, 22.906], [5.994, 8.553, 22.918], [5.994, 9.963, 20.916], [3.996, 5.726, 24.91], [3.996, 7.138, 26.911], [5.994, 8.553, 26.923], [5.994, 9.964, 24.92], [3.996, 5.74, 28.923], [3.996, 7.116, 30.94], [5.996, 8.5, 30.888], [5.992, 9.965, 28.931]]}, "run_times": ["r²SCAN+rVV10 relaxation of a strained layer in VASP, 2 runs (4 to 32 atoms): 49 to 1,728 s each on 16 vCPUs (Intel Xeon).", "r²SCAN and HSE06 levels of a strained layer in VASP, 2 runs (4 to 32 atoms): 58 to 1,974 s each on 16 vCPUs (AMD EPYC).", "r²SCAN levels of a strained layer, without and with spin–orbit coupling, in VASP, 2 runs (4 to 32 atoms): 23 to 596 s each on 16 vCPUs (AMD EPYC, Intel Xeon).", "r²SCAN relaxation of the superlattice in VASP (128 atoms): 1,703 s on 60 vCPUs (AMD EPYC)."]}